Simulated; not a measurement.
{"formula": "Nd(SO4)(OH)", "space_group": "P2_1/c", "property": "point defect", "of": {"defect": "C on O's site", "site": ["O", "4e", 0.198, 0.0687, 0.9488]}, "method": {"name": "r²SCAN supercell at one k-point, searched from several starting structures in PBEsol, corrected for its size, and set against HSE06's band edges", "program": "VASP 6.6.1, with our DFT code for the band edges and the permittivity, and pydefect 0.10.1 for the correction", "known_error": "Twenty-four acceptors' levels were 0.26 eV from measured ones on average, and mostly too deep; formation energies were 0.5 eV off for Schottky and Frenkel pairs, nearly all in halides, and a like calculation of neutral oxygen vacancies was 0.8 eV off."}, "notes": ["The remaining notes are on the crystal's structure and ground state.", "Nd is calculated as trivalent, with its 4f electrons held in the core, so their moment and levels are left out. Its PAW file is pslibrary's, regenerated with an added f projector that was set by agreement with VASP.", "The gap in r²SCAN is usually too narrow, but the 4f levels that are left out, above all Pr's and Tb's, can really lie inside a wide gap, and make the real one narrower still."], "caution": "Some of these results are doubtful; see the notes after them.", "values": {"stable_charges": null, "transition_levels": null, "formation_energy_with_fermi_level_at_valence_band_top_eV": null, "formation_energy_with_fermi_level_in_mid_gap_eV": null}, "structure": {"cell": {"a": 4.491, "b": 12.491, "c": 7.043, "beta": 111.34}, "sites": [["Nd", "4e", 0.1642, 0.0644, 0.3019], ["H", "4e", 0.2101, 0.6543, 0.9742], ["S", "4e", 0.4052, 0.1455, 0.8869], ["O", "4e", 0.198, 0.0687, 0.9488], ["O", "4e", 0.2278, 0.2455, 0.8185], ["O", "4e", 0.2363, 0.5852, 0.0413], ["O", "4e", 0.3014, 0.6654, 0.4386], ["O", "4e", 0.4717, 0.0963, 0.7157]], "relaxed_in": "r²SCAN", "starting_structure": "a measured one from the Crystallography Open Database"}, "ground_state": {"method": "r²SCAN", "program": "our DFT code", "energy_above_hull_meV_per_atom": 0, "magnetic_order_without_4f_moments": "none"}, "notes_on_the_results": {"notes": ["Charges from +4 to −2 were calculated, in a supercell of 128 atoms whose images lie 9.6 Å apart. There, at one mean-value k-point, away from Γ, VASP relaxed 26 defect structures with PBEsol, and then, with r²SCAN, the best at each charge that the defect held. A relaxation stops, often at its first step in the second functional, once it is predicted to gain under 4 meV more in the first or 8 meV in the second, and that gain is counted. One that runs out of steps may have up to 50 meV left. The size correction (after Kumagai and Oba) uses a static permittivity of 7.7 to 10.5 by axis. Of three sites it is on the one that is lowest at a charge of −2, by 0.25 and 1.50 eV in PBEsol. Its other charges were started only there, and on another site its levels may differ. Of the five sites that O has, only three were calculated.", "The band edges are HSE06's, by our DFT code, 7.4 eV apart. Aligned by the mean electrostatic potential, HSE06's valence-band top lies 0.83 eV below r²SCAN's, and its conduction-band bottom 0.35 eV above r²SCAN's, whose gap is 6.21 eV with the supercell's settings. The 4f electrons of Nd are held in the core, so any band edge, level or trapping that they would bring is left out. Unless it is said below, a deep level stays put while those edges move, so its depth changes by that edge's shift.", "The defect's levels aren't settled, since at a charge of +4 a run didn't finish or didn't settle.", "The study goes on without counting those runs of the defect, so none of the numbers below is settled. The perfect crystal itself may gain by the distortion that one of the defect's states sets off. As the Fermi level rises through the gap, the defect's charge goes from +4 to +3, then +2, then +1, then −1, then −2. (+4/+3) lies 1.96 eV above the valence-band top and 5.42 eV below the conduction-band bottom. (+3/+2) lies 2.02 eV above the valence-band top and 5.37 eV below the conduction-band bottom. (+2/+1) lies 2.45 eV above the valence-band top and 4.94 eV below the conduction-band bottom. (+1/−1) lies 3.64 eV above the valence-band top and 3.74 eV below the conduction-band bottom. It takes more than one electron at once, but there the charge 0 lies 0.09 eV higher, so near that a negative U isn't shown. (−1/−2) lies 5.08 eV above the valence-band top and 2.31 eV below the conduction-band bottom.", "At a charge of −2, it has 1 S at 1.55 Å and 2 Nd at 2.37 Å, where O had 1 S at 1.51 Å and 2 Nd at 2.54 Å. At a charge of −1, with one unpaired electron and 70% of the atoms' spin on one C, it has 1 S at 1.62 Å, where O had 1 S at 1.51 Å. At a charge of +1, with one unpaired electron and 78% of the atoms' spin on one C and one O, it has 2 O at 1.30 to 1.40 Å and 1 S at 1.70 Å, where O had 1 S at 1.51 Å, and lies 1.2 Å off the site, and one O atom has moved 2.3 Å towards the defect's site. At a charge of +2, it has 2 O at 1.42 to 1.51 Å, where O had 1 S at 1.51 Å (of which 1 S is now 1.75 Å away), and lies 1.3 Å off the site, and 2 O atoms have moved 1.1 to 1.4 Å off their sites. At a charge of +3, with one unpaired electron and 70% of the atoms' spin on one C and one O, it has 2 O at 1.29 to 1.43 Å, where O had 1 S at 1.51 Å (of which 1 S is now 1.76 Å away), and lies 1.5 Å off the site, and one H atom has moved 1.9 Å away from the defect's site.", "Formation energy, not settled: 5.89 eV with the Fermi level in mid-gap (−4.13 eV at the valence-band top and −0.11 eV at the conduction-band bottom), under the conditions of growth that favour the defect most, with chemical potentials, counted from the elements at 0 K, of −0.39 eV for C and −2.20 eV for O, in equilibrium with H₂ gas at 1000 K and 1 bar, elemental S, solid Nd₂O₂(SO₄) (structure by analogy) and solid Nd₂(CO₃)₃ (structure by analogy). Where the energy is below zero, the defect would form until it had moved the Fermi level.", "At a charge of 0 the defect can capture a hole from the valence-band top, which frees 3.73 eV. Its luminescence isn't settled, since its levels aren't, so these numbers are only for information. The atoms then move, by 6.8 amu^½ Å in mass-weighted distance, and give 1.60 eV to phonons, so the emission peaks at 2.13 eV. Of that relaxation, 0.34 eV is the correction for the cell's size, mostly for the ions' polarisation beyond it. The motion and its forces are only those within the cell. By the forces that set off that motion, the phonons' mean energy is 71 meV, and so the Huang–Rhys factor is 23. That makes the band 0.79 eV wide at half its height in the cold, and 0.84 eV at 300 K. The two states' parabolas cross 0.71 eV up, which is the classical barrier to capture without light. Any error in HSE06's gap passes into these energies. This capture is at the level (+1/0), 3.73 eV above the valence-band top and 3.65 eV below the conduction-band bottom. That isn't among the levels above, since the state at a charge of 0 misses being stable by 0.09 eV where it comes nearest. In that state, it has 2 O at 1.34 to 1.59 Å, where O had 1 S at 1.51 Å (of which 1 S is now 1.75 Å away), and lies 0.9 Å off the site, and one O atom has moved 1.8 Å towards the defect's site.", "At a charge of +4 at least one starting structure didn't settle, or rearranged the whole cell, and is left out.", "No charge more positive than +4 was calculated, though it may reach one, so a level may be missing, and the formation energy too high. Only the nearest neighbours are listed, so longer bonds may be left out."]}, "run_times": {"this_property": ["Our DFT code, r²SCAN single point (32 atoms, 24 k-points): 28 s on 4 vCPUs (Intel Xeon).", "Our DFT code, HSE06 single point with band energies (32 atoms, 12 k-points, bands at 4 k-points): 2.2 min on 16 vCPUs (Intel Xeon).", "Our DFT code, r²SCAN single point with band energies (32 atoms, 56 k-points, bands at 4 k-points): 10 s on 16 vCPUs (Intel Xeon).", "Our DFT code, r²SCAN DFPT Γ-point phonons, permittivity and Born charges with their ground state (32 atoms, 24 k-points): 18 min on 16 vCPUs (Intel Xeon).", "pydefect, finite-size charge corrections, 33 runs: 2 to 5 s each on 4 vCPUs, summing to 98 s.", "Its runs, timed or not, include those on the perfect crystal, and any on an element, but not those behind its hull of competing phases."]}}